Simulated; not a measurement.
{"formula": "Cs3UF8", "space_group": "P6_3mc", "property": "effective masses", "method": {"name": "r²SCAN+U without spin–orbit coupling or phonons, as the bare bands' conductivity masses, averaged over each edge's carriers at 300 K", "program": "The DFT code and BoltzTraP2 26.3.1"}, "notes": ["A carrier's mass is the harmonic mean over directions.", "The distance to the next band is the least at one k-point, among the states within 0.1 eV of the edge.", "A density-of-states mass is that of one band with both spins which would hold as many carriers.", "The moments are held in their order, which a real crystal may have lost at 300 K. Another order, even of nearly the same energy, can halve or double a heavy mass.", "Values are capped at 50 mₑ. A heavier mass is only rough, and the interpolation's noise can make it far too light.", "These masses can depend strongly on the U, and with the same U two codes differed by a quarter in one of our tests. Real carriers in such a crystal may hop as small polarons, which are left out.", "In reality an actinide's 5f bands are much changed by spin–orbit coupling and by correlation, which are left out, so the figures for any edge that is made of them are only a rough guide.", "The remaining notes are on the crystal's structure and ground state.", "The ground state's moments on uranium are the spins alone, without the orbital moments that spin–orbit coupling brings. The real moments on uranium, and their order, may be quite different, or they may vanish.", "In our tests on UO₂, CeO₂ and CeF₃, the gap in r²SCAN+U was about 1 to 3 eV too narrow (against the measured gaps in Chen and Kaltsoyannis, J. Phys. Chem. C 126, 11426, 2022; Lukens et al., Chemical Science, 2023; and Itoh et al., Journal of Luminescence, 2009).", "With spin–orbit coupling a gap in r²SCAN+U is usually too narrow, so it needn't be nearer the real one than the gap without.", "r²SCAN+U can choose the wrong magnetic order, or give one to a crystal that really has none."], "caution": "Some of these results are doubtful; see the notes after them.", "structure": {"cell": {"a": 9.142, "c": 7.067}, "sites": [["Cs", "6c", 0.1557, 0.8443, 0], ["U", "2b", "1/3", "2/3", 0.503], ["F", "2a", 0, 0, 0.2409], ["F", "2b", "1/3", "2/3", 0.1889], ["F", "6c", 0.204, 0.796, 0.4143], ["F", "6c", 0.4389, 0.5611, 0.6879]], "relaxed_in": "r²SCAN+U (U = 1 eV on uranium)", "starting_structure": "a guess, made by putting other elements into another crystal's structure, and relaxing or resizing it with learned potentials"}, "values": {"electron_mass_mₑ": "over 50", "electron_masses_by_direction_mₑ": {"in the ab plane": "over 50", "along c": "over 50"}, "electron_density_of_states_mass_mₑ": 30, "effective_density_of_conduction_states_at_300_K_per_cm3": 4e+21, "conduction_bottom_at": "K", "distance_to_the_next_conduction_band_of_its_spin_eV": 0.0, "distance_to_the_conduction_bottom_of_the_other_spin_eV": 0.29, "hole_mass_mₑ": "over 50", "hole_masses_by_direction_mₑ": {"in the ab plane": "over 50", "along c": "over 50"}, "hole_density_of_states_mass_mₑ": 20, "effective_density_of_valence_states_at_300_K_per_cm3": 2.2e+21, "valence_top_at": "Γ", "distance_to_the_next_valence_band_of_its_spin_eV": 0.0, "distance_to_the_valence_top_of_the_other_spin_eV": 0.29}, "ground_state": {"method": "r²SCAN+U", "program": "dft", "energy_above_hull_meV_per_atom": 0, "magnetic_order": "ferromagnetic", "kind_of_order_is_decided_in_this_method": false}, "notes_on_the_results": {"notes": ["Electrons, whose edge lies at K: 380 mₑ in the ab plane and 260 along c, with a harmonic mean of 330. Their density-of-states mass, that of one band with both spins which would hold as many carriers as all their valleys do, is 29.5 mₑ. At the edge's own wavevector, the next band of its spin lies 0.02 eV higher. Among the states within 0.1 eV of the edge, that vertical distance falls to zero. The other spin's edge lies about 0.29 eV higher.", "The valence band comes within 0.02 eV of its top at K too.", "Holes, whose edge lies at Γ: 470 mₑ in the ab plane and 170 along c, with a harmonic mean of 300. Their band comes within 0.02 eV of that edge at K, where the gap counts as direct. Their density-of-states mass, that of one band with both spins which would hold as many carriers as all their valleys do, is 19.5 mₑ. At the edge's own wavevector, the next band of its spin lies 0.03 eV lower. Among the states within 0.1 eV of the edge, that vertical distance falls to zero. The other spin's edge lies about 0.29 eV lower.", "HSE06 puts the conduction bottom at H, so the electrons' masses may differ from these.", "The gap of these bands, 2.25 eV, is well under HSE06's, 3.81, so their edges may be other states than the real ones, or have other shapes.", "The remaining notes are on the crystal's structure and ground state.", "The magnetic order is undecided, since the lowest states are too close to rank with confidence."], "on_the_method": {"known_error": "We have no test on magnets or on bands as narrow as its electrons' and holes', whose masses depend strongly on the functional and the U, and whose real carriers often hop as small polarons."}}, "run_times": {"this_property": ["r²SCAN+U single point with band energies, 4 runs (24 atoms, 96 k-points, spin-polarised): from 85 s (bands at 20 k-points) to 8.4 min (bands at 320 k-points) on 16 vCPUs (Intel Xeon), summing to 18 min.", "BoltzTraP2, band interpolation and Boltzmann transport (24 atoms, 32 bands, 20 irreducible k-points): 8 s on 4 vCPUs (AMD EPYC).", "Together these used 4.9 vCPU-hours."]}}